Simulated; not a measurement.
{"material": "amorphous Hf₀.₉Y₀.₁O₁.₉₅ on GaN", "family": "amorphous insulators on GaN and silicon carbide", "design": {"channel": "GaN", "host": "Hf", "guest": "Y", "share": 0.1, "nitrogen": 0}, "what": "one cell of amorphous Hf₀.₉Y₀.₁O₁.₉₅", "formula": "Hf32Y4O70", "method": "Quenched from the melt with the learned potential PET-MAD, which also gave the vibrations, and relaxed with its cell in r²SCAN (our DFT code). The gap with vibrations is from one snapshot, so its difference from the gap at rest is noisy. A gap is at Γ. It passes over one filled level for every 20 anions, and up to as many empty ones that are spread over fewer than ten atoms. The optical permittivity is from r²SCAN in VASP.", "check_against_measurements": {"summary": "Barriers for holes were compared with 18 photoemission values from three groups, mostly of simple oxides on GaN. A change of insulator within one group's values was 0.63 eV off, against 1.03 eV for predicting no change, but among the metal oxides alone it was hardly better than predicting no change. Barriers for electrons failed the same check (1.6 eV off, no better than no change), and oxynitrides, the interface's own dipole and the other properties are unchecked.", "properties": {"barrier for holes": {"bar": "missed, with an error in a change of 0.63 eV, where 0.5 was allowed and predicting no change gives 1.03", "least_change_taken_as_resolved": "0.65 eV"}}, "failed": {"barrier for electrons": "an error in a change of 1.63 eV, against a bar of 0.50 and 1.60 for predicting no change"}}, "caveats": ["The hybrid's gaps of these glasses can miss those of real films by about 2 eV either way. Silica's is 9.9 eV against a measured 8.9 (Afanas'ev and Stesmans, 2000), and MgO's barriers on GaN are 2.3 eV for holes and 0.1 for electrons, against a measured 1.2 and 2.8 (Supardan and colleagues, 2019)."], "caution": "Some of these results are doubtful; see the notes after them.", "quench_ps": 14.4, "partly_crystallised": false, "density_g_cm3": 9.005, "optical_permittivity_zz": 4.305, "gap_ev": {"r2scan": 4.566, "hse06": 5.646, "dielectric_dependent_pbe0": 6.238, "dielectric_dependent_pbe0_with_vibrations": 5.957}, "cations": {"Hf": {"anions_around": 6.656, "median_bond_angstrom": 2.126}, "Y": {"anions_around": 7.5, "median_bond_angstrom": 2.331}}, "largest_force_left_ev_angstrom": 0.049, "structure_from_learned_potential": {"lattice_angstrom": [[10.981, 0.0, 0.0], [0.0, 10.981, 0.0], [0.0, 0.0, 10.981]], "sites_fractional": [["Hf", 0.8766, 0.8963, 0.7308], ["Hf", 0.3481, 0.3747, 0.863], ["Hf", 0.4927, 0.8981, 0.3677], ["O", 0.0977, 0.09, 0.9115], ["O", 0.6429, 0.5036, 0.2802], ["Y", 0.142, 0.8619, 0.0574], ["O", 0.4344, 0.4464, 0.717], ["Hf", 0.4123, 0.1014, 0.6157], ["O", 0.5832, 0.9677, 0.5367], ["O", 0.321, 0.2396, 0.7055], ["O", 0.7434, 0.2624, 0.7861], ["O", 0.0459, 0.6813, 0.0235], ["O", 0.625, 0.6504, 0.7006], ["Y", 0.6245, 0.6148, 0.9007], ["O", 0.5266, 0.6202, 0.0738], ["O", 0.6164, 0.1211, 0.946], ["O", 0.5383, 0.4258, 0.5222], ["O", 0.7838, 0.4137, 0.5963], ["O", 0.0756, 0.0664, 0.1256], ["Hf", 0.0, 0.7177, 0.3298], ["O", 0.2006, 0.4325, 0.6479], ["Hf", 0.8725, 0.5624, 0.0771], ["O", 0.721, 0.4616, 0.0448], ["O", 0.3575, 0.5787, 0.4901], ["O", 0.195, 0.4491, 0.4107], ["Y", 0.4643, 0.0835, 0.0951], ["Hf", 0.4343, 0.7752, 0.0869], ["Hf", 0.2731, 0.0985, 0.3492], ["O", 0.1673, 0.3103, 0.8808], ["Hf", 0.5379, 0.5816, 0.4199], ["Hf", 0.6955, 0.1822, 0.2706], ["O", 0.3331, 0.9283, 0.0141], ["O", 0.552, 0.3835, 0.8965], ["O", 0.2188, 0.5484, 0.8775], ["O", 0.8984, 0.7239, 0.7848], ["O", 0.6783, 0.8569, 0.3236], ["Hf", 0.2805, 0.6166, 0.3201], ["O", 0.6812, 0.8902, 0.7716], ["O", 0.3496, 0.4397, 0.0423], ["Hf", 0.1877, 0.8719, 0.5745], ["Hf", 0.0041, 0.0129, 0.2987], ["O", 0.7644, 0.7042, 0.0127], ["O", 0.8466, 0.0201, 0.8669], ["O", 0.7957, 0.7989, 0.5876], ["Hf", 0.5208, 0.4526, 0.1442], ["Hf", 0.7617, 0.9321, 0.4705], ["O", 0.8551, 0.686, 0.2227], ["Hf", 0.923, 0.0944, 0.0092], ["O", 0.0997, 0.1888, 0.322], ["O", 0.2489, 0.0196, 0.6976], ["Hf", 0.3334, 0.8878, 0.8294], ["O", 0.3558, 0.9764, 0.4837], ["O", 0.8731, 0.9505, 0.1299], ["O", 0.9445, 0.5976, 0.4678], ["O", 0.0339, 0.9313, 0.6499], ["Hf", 0.8063, 0.6124, 0.6413], ["Hf", 0.66, 0.0732, 0.7761], ["O", 0.5667, 0.2025, 0.658], ["O", 0.4608, 0.7646, 0.8907], ["O", 0.5804, 0.2726, 0.141], ["O", 0.1653, 0.7188, 0.4342], ["O", 0.9204, 0.8696, 0.3942], ["O", 0.7213, 0.2992, 0.3985], ["Hf", 0.801, 0.4662, 0.3877], ["O", 0.8973, 0.2689, 0.9492], ["Hf", 0.6133, 0.3838, 0.6961], ["Hf", 0.5456, 0.8138, 0.6617], ["O", 0.3097, 0.1818, 0.1878], ["O", 0.1672, 0.8167, 0.8629], ["O", 0.7967, 0.1789, 0.1211], ["O", 0.4797, 0.9989, 0.7603], ["O", 0.9944, 0.2471, 0.6917], ["Hf", 0.1101, 0.5569, 0.5583], ["O", 0.359, 0.9594, 0.2507], ["Hf", 0.3477, 0.3976, 0.5504], ["Hf", 0.909, 0.3807, 0.7995], ["O", 0.9548, 0.3569, 0.4387], ["Hf", 0.7462, 0.8267, 0.1511], ["O", 0.9033, 0.4478, 0.2276], ["Hf", 0.1483, 0.1759, 0.7574], ["O", 0.1354, 0.9906, 0.4276], ["O", 0.5771, 0.8892, 0.1065], ["O", 0.4094, 0.4875, 0.2814], ["Hf", 0.0684, 0.3724, 0.2998], ["O", 0.3492, 0.2187, 0.47], ["O", 0.1345, 0.7044, 0.659], ["Hf", 0.1804, 0.5315, 0.0534], ["O", 0.8365, 0.0869, 0.3724], ["O", 0.9767, 0.496, 0.9346], ["O", 0.1243, 0.3605, 0.1188], ["O", 0.7586, 0.4976, 0.7981], ["O", 0.1098, 0.5719, 0.2404], ["O", 0.7981, 0.046, 0.6241], ["O", 0.4371, 0.7295, 0.2867], ["Hf", 0.1949, 0.2064, 0.0454], ["O", 0.9826, 0.5258, 0.6961], ["O", 0.3565, 0.8083, 0.6644], ["Hf", 0.0683, 0.6532, 0.8308], ["O", 0.2719, 0.6855, 0.1211], ["O", 0.5301, 0.7544, 0.4911], ["O", 0.562, 0.0701, 0.297], ["Y", 0.853, 0.2249, 0.5444], ["O", 0.7139, 0.6011, 0.4768], ["O", 0.0832, 0.8518, 0.2386], ["Hf", 0.7012, 0.284, 0.9802], ["O", 0.3548, 0.1988, 0.9551]]}, "structure_after_r2scan": {"lattice_angstrom": [[10.977, 0.042, 0.109], [0.042, 10.801, 0.163], [0.109, 0.163, 11.183]], "sites_fractional": [["Hf", 0.8743, 0.897, 0.7265], ["Hf", 0.3464, 0.3793, 0.8654], ["Hf", 0.497, 0.8985, 0.3685], ["O", 0.0973, 0.0797, 0.9138], ["O", 0.6451, 0.5088, 0.281], ["Y", 0.1289, 0.8661, 0.051], ["O", 0.4288, 0.4463, 0.7153], ["Hf", 0.4135, 0.1006, 0.6156], ["O", 0.5848, 0.9678, 0.5339], ["O", 0.3223, 0.2365, 0.7065], ["O", 0.7406, 0.2599, 0.7867], ["O", 0.0473, 0.6708, 0.0245], ["O", 0.6224, 0.6475, 0.7001], ["Y", 0.6278, 0.6192, 0.9015], ["O", 0.534, 0.6287, 0.0787], ["O", 0.6085, 0.1209, 0.9435], ["O", 0.5371, 0.4248, 0.5243], ["O", 0.7827, 0.4127, 0.5957], ["O", 0.0636, 0.0783, 0.1282], ["Hf", 0.0011, 0.7189, 0.3278], ["O", 0.1957, 0.4267, 0.6484], ["Hf", 0.874, 0.5572, 0.0746], ["O", 0.7179, 0.4599, 0.0445], ["O", 0.3568, 0.5796, 0.4905], ["O", 0.196, 0.4493, 0.4149], ["Y", 0.4636, 0.0895, 0.0968], ["Hf", 0.435, 0.7833, 0.09], ["Hf", 0.2794, 0.1009, 0.352], ["O", 0.1654, 0.3052, 0.8815], ["Hf", 0.5386, 0.583, 0.4209], ["Hf", 0.6956, 0.187, 0.2693], ["O", 0.326, 0.9326, 0.0144], ["O", 0.552, 0.3862, 0.8889], ["O", 0.2165, 0.5405, 0.8825], ["O", 0.8978, 0.7224, 0.7834], ["O", 0.6836, 0.8592, 0.3229], ["Hf", 0.2822, 0.6198, 0.3253], ["O", 0.6797, 0.8857, 0.7701], ["O", 0.3614, 0.4486, 0.0404], ["Hf", 0.191, 0.8683, 0.5772], ["Hf", 0.0127, 0.0171, 0.3033], ["O", 0.7672, 0.7025, 0.0144], ["O", 0.8441, 0.0218, 0.8587], ["O", 0.7959, 0.7992, 0.5863], ["Hf", 0.5233, 0.4587, 0.1502], ["Hf", 0.7632, 0.9346, 0.4669], ["O", 0.8579, 0.6818, 0.224], ["Hf", 0.9177, 0.0892, 0.0032], ["O", 0.1061, 0.1908, 0.3249], ["O", 0.248, 0.0167, 0.6979], ["Hf", 0.3319, 0.8855, 0.8328], ["O", 0.3589, 0.9741, 0.4859], ["O", 0.8812, 0.9307, 0.1066], ["O", 0.9438, 0.5991, 0.4665], ["O", 0.0348, 0.9281, 0.6472], ["Hf", 0.8039, 0.6116, 0.6381], ["Hf", 0.6575, 0.0729, 0.7786], ["O", 0.5668, 0.202, 0.6593], ["O", 0.4587, 0.7646, 0.8995], ["O", 0.5778, 0.2748, 0.1402], ["O", 0.1631, 0.7201, 0.4354], ["O", 0.9243, 0.8703, 0.3944], ["O", 0.7259, 0.3016, 0.3959], ["Hf", 0.8033, 0.471, 0.3846], ["O", 0.8896, 0.2689, 0.95], ["Hf", 0.6098, 0.3856, 0.6975], ["Hf", 0.545, 0.8147, 0.6586], ["O", 0.3049, 0.183, 0.1869], ["O", 0.1667, 0.8094, 0.8649], ["O", 0.785, 0.1621, 0.1156], ["O", 0.4793, 0.995, 0.7583], ["O", 0.9933, 0.2421, 0.6937], ["Hf", 0.1072, 0.555, 0.5588], ["O", 0.3651, 0.9619, 0.2535], ["Hf", 0.3469, 0.3964, 0.5531], ["Hf", 0.9036, 0.3776, 0.7962], ["O", 0.9581, 0.3605, 0.4371], ["Hf", 0.7463, 0.8218, 0.1495], ["O", 0.9066, 0.4436, 0.2254], ["Hf", 0.1487, 0.1751, 0.7598], ["O", 0.1413, 0.9891, 0.4277], ["O", 0.5783, 0.8958, 0.1094], ["O", 0.4085, 0.486, 0.2844], ["Hf", 0.0734, 0.3766, 0.3007], ["O", 0.351, 0.2197, 0.4717], ["O", 0.1376, 0.6985, 0.661], ["Hf", 0.1949, 0.5396, 0.0607], ["O", 0.8408, 0.0897, 0.3665], ["O", 0.9617, 0.4975, 0.9235], ["O", 0.1298, 0.3674, 0.1184], ["O", 0.7546, 0.4954, 0.7943], ["O", 0.1155, 0.5727, 0.2446], ["O", 0.796, 0.0455, 0.618], ["O", 0.4413, 0.7299, 0.2898], ["Hf", 0.1901, 0.2065, 0.0471], ["O", 0.9786, 0.5237, 0.6926], ["O", 0.3581, 0.8042, 0.6723], ["Hf", 0.0652, 0.6468, 0.8309], ["O", 0.2738, 0.694, 0.1269], ["O", 0.5281, 0.7536, 0.4934], ["O", 0.5627, 0.0762, 0.3036], ["Y", 0.8548, 0.2274, 0.5437], ["O", 0.7128, 0.6025, 0.4759], ["O", 0.0882, 0.8561, 0.2365], ["Hf", 0.6951, 0.2832, 0.9773], ["O", 0.3537, 0.2028, 0.9595]]}, "notes_on_the_results": {"known_limit": "Against 12 measured cases on GaN and SiC, ten of this method's conduction edges were within about 0.8 eV, as often high as low. MgO's was about 3 eV too low, and that of an oxide of Al and Ti 1.5 eV too high. So a change in the barrier for electrons between insulators was no better than predicting none. "}, "run_times": ["r²SCAN and HSE06 on the channel's crystal in our DFT code (4 atoms): 11 s on 16 vCPUs (Intel Xeon).", "melt, quench and vibrations of the glass with PET-MAD, 6 runs (106 atoms): 2,317 to 2,906 s each on 4 vCPUs (AMD EPYC).", "r²SCAN relaxation of the glass in our DFT code, 6 runs (106 atoms): 122 to 735 s each on 16 vCPUs (AMD EPYC, Intel Xeon).", "levels of the glass in our DFT code, once with HSE06 and twice with dielectric-dependent PBE0, 6 runs (106 atoms): 489 to 1,132 s each on 16 vCPUs (AMD EPYC, Intel Xeon).", "melt and quench of the insulator on the channel with PET-MAD, 10 runs (283 atoms): 680 to 2,618 s each on 16 vCPUs (AMD EPYC, Intel Xeon).", "r²SCAN relaxation of the stack in our DFT code, 10 runs (373 atoms): 371 to 1,405 s each on 16 vCPUs (AMD EPYC, Intel Xeon)."]}